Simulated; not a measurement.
{"formula": "Cs4Ni3F10", "space_group": "Cmce", "property": "altermagnetism and spin splitting", "method": {"name": "r²SCAN+U (U = 2.4 eV on Ni)", "program": "dft", "known_error": "Its classing of a given order agreed with a second analysis for all 137 antiferromagnets in our tests, and r²SCAN overstated the largest splitting by 40% in the one metal that we set against photoemission (Yang et al., arXiv:2405.12575)."}, "notes": ["These values belong to the calculated collinear order, which may well not be the real one, and another order would have others.", "The remaining notes are on the crystal's structure and ground state.", "In our tests on five chlorides and bromides, the gap in r²SCAN with a U was up to 1.5 eV too narrow. We have tested no fluoride, whose gap may be several eV too narrow.", "r²SCAN+U can choose the wrong magnetic order, or give one to a crystal that really has none."], "caution": "Some of these results are doubtful; see the notes after them.", "structure": {"cell": {"a": 6.146, "b": 14.472, "c": 13.717}, "sites": [["Cs", "8f", 0, 0.0467, 0.3609], ["Cs", "8f", 0, 0.2457, 0.1123], ["Ni", "4a", 0, 0, 0], ["Ni", "8f", 0, 0.1172, 0.8461], ["F", "8e", 0.25, 0.3883, 0.25], ["F", "8f", 0, 0.0264, 0.1437], ["F", "8f", 0, 0.2489, 0.3507], ["F", "16g", 0.2135, 0.0987, 0.9612]], "relaxed_in": "r²SCAN+U (U = 2.4 eV on Ni)", "starting_structure": "a measured one from the Crystallography Open Database"}, "values": {"is_altermagnet": true, "largest_spin_moment_within_a_sphere_μB": 1.73, "wave_type": "d", "mean_splitting_in_the_top_1_eV_of_filled_states_eV": 0.002, "mean_splitting_in_the_bottom_1_eV_of_empty_states_eV": 0.0, "largest_splitting_in_those_filled_states_eV": 0.016, "is_clearly_below_other_sorts_of_order": false, "best_other_order_less_best_altermagnet_meV_per_magnetic_atom": 0.0}, "ground_state": {"method": "r²SCAN+U", "program": "dft", "energy_above_hull_meV_per_atom": 0, "magnetic_order": "antiferromagnetic"}, "notes_on_the_results": {"notes": ["In the calculated order, spins are parallel out to 2.71 Å, and opposed in all of the Ni2–Ni2 pairs at 4.05 Å and in none at 5.41 Å. An element's sites are numbered as they come in the structure. The real crystal's pattern can be another.", "It is an altermagnet, of d-wave type. No translation or inversion takes one spin's atoms to the other's, but a twofold rotation does. So the two spins' bands are split, with a sign that changes across two surfaces through Γ. Of the orders that were searched, the best that isn't an altermagnet lies within 0.5 meV per Ni of it, which is too close to rank. That compares the best order of each sort on the structure and k-points of the search's rougher runs, and so leaves out what each gains by relaxing. An order that alternates from cell to cell is no altermagnet. For each of the 5 distinct ways to double the cell, the one that is most like this order was also run, with no atom moved from this order's own relaxed structure. The lowest of those, which alternates across the (010) planes, lies within 0.5 meV per Ni of it, which is too close to rank. The energy that is given for the best other order counts the lowest of the doubled cells too.", "The splittings leave out spin–orbit coupling, and are between each band and the same band of the other spin at its k-point. A mean splitting is over a mesh of 251 k-points that is skewed to keep off the planes where symmetry allows no splitting. The largest splitting found in the top 1 eV of the filled states is 0.016 eV, between −0.29 and −0.28 eV from the valence top, at a point near k = (0.3, 0.5, 0.17). Bands are paired in order of energy, which understates a splitting where they cross. Here k is in the reciprocal axes of the conventional cell."]}, "run_times": {"this_property": ["r²SCAN+U single point with band energies (34 atoms, 80 k-points, bands at 125 k-points, spin-polarised): 2.0 min on 16 vCPUs (AMD EPYC).", "r²SCAN+U single point, 6 runs (spin-polarised): from 37 s (34 atoms, 48 k-points) to 66 s (68 atoms, 24 k-points) on 16 vCPUs (AMD EPYC), summing to 4.8 min.", "Together these used 1.8 vCPU-hours."]}}